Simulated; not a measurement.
{"formula": "Pb2WF8", "space_group": "P-1", "property": "band gap", "method": {"name": "HSE06, without phonons or spin–orbit coupling", "program": "dft", "known_error": "In our one test on a magnet of a 4d or 5d metal HSE06's gap was about 2 eV wider than the measured one, and in 44 magnetic insulators of 3d metals it missed by 0.7 eV on average."}, "notes": ["Whether the gap is direct is judged in the zone of the magnetic cell, which is twice as large as the crystal's primitive cell and folds its bands.", "Spin–orbit coupling, which is left out, may narrow this gap.", "In our tests on 186 insulators with lead, it took 0.3 eV off the gap in the median, and up to 1.4.", "An atomic sphere holds only a third to three quarters of a 4d or 5d ion's spin.", "The remaining notes are on the crystal's structure and ground state.", "The magnetic orders were compared without spin–orbit coupling, which is strong on W, and can change which is lowest.", "r²SCAN+U+rVV10 can choose the wrong magnetic order, or give one to a crystal that really has none."], "caution": "The crystal's structure or ground state is in some doubt; see the notes after the results.", "values": {"band_gap_eV": 2.23, "gap_type": "indirect, but nearly direct", "least_direct_gap_eV": 2.25, "band_gap_with_spin_orbit_eV": null, "sizes_of_the_largest_moments_within_atomic_spheres_μB": {"W": 0.91}}, "structure": {"cell": {"a": 4.674, "b": 5.149, "c": 7.247, "alpha": 108.79, "beta": 105.21, "gamma": 94.09}, "sites": [["Pb", "2i", 0.3244, 0.3305, 0.6507], ["W", "1a", 0, 0, 0], ["F", "2i", 0.2327, -0.0011, 0.2801], ["F", "2i", 0.2589, 0.8063, 0.852], ["F", "2i", 0.2411, 0.5991, 0.4498], ["F", "2i", 0.2288, 0.3562, 0.0358]], "relaxed_in": "r²SCAN+U+rVV10 (U = 3 eV on W)", "starting_structure": "a calculated one from the Alexandria database"}, "ground_state": {"method": "r²SCAN+U+rVV10", "program": "dft", "energy_above_hull_meV_per_atom": 0, "band_gap_eV": 2.48, "band_gap_with_spin_orbit_eV": 2.35, "magnetic_order": "antiferromagnetic", "kind_of_order_is_decided_in_this_method": false}, "notes_on_the_results": {"notes": ["HSE06 with spin–orbit coupling isn't set up here for magnets. The change that the coupling makes in r²SCAN+U+rVV10 would leave a gap of 2.10 eV, but what it does to this partly filled shell there needn't hold in HSE06.", "The remaining notes are on the crystal's structure and ground state.", "The crystal's relaxation moved far from the starting structure.", "The magnetic order is undecided, since the lowest states are too close to rank with confidence.", "The gap depends on the order: in r²SCAN+U+rVV10 and on the same k-points, another state, with a net moment of 2.0 μB per formula unit, has a gap that is 0.18 eV narrower.", "The gap in r²SCAN+U+rVV10 may be too narrow, but a U on Mo or W can also open a gap in a crystal that is really a metal."]}, "run_times": {"this_property": ["HSE06 single point with band energies, 2 runs (22 atoms, 3×3×3 k-mesh, bands at 11 k-points, spin-polarised): 2.0 to 2.9 min each on 16 vCPUs (Intel Xeon).", "PBEsol+U single point, 2 runs (22 atoms, 8 k-points, spin-polarised): 6 to 8 s each on 4 vCPUs.", "PBEsol+U search for the lowest filling of the orbitals (22 atoms, 8 k-points, spin-polarised, light settings): 72 s on 4 vCPUs (Intel Xeon).", "Together these used 84 vCPU-minutes."]}}